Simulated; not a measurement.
{"formula": "KGdCoO3", "space_group": "Cmcm", "property": "Mössbauer parameters", "of": {"nucleus": "155Gd"}, "method": {"name": "r²SCAN", "program": "dft", "known_error": "In our tests its isomer shifts missed 17 measured ones by 0.02 mm/s on average, of a range of 0.7."}, "notes": ["The parameters are for atoms at rest. Velocities are for the γ ray of 86.5 keV. They are calculated without the U, on the structure and in the magnetic order that r²SCAN+U gave. The coupling is eQVzz, for the ground level's tabulated quadrupole moment Q of +1270 mb (Stone, IAEA, INDC(NDS)-0833, 2021).", "The isomer shift is against a source in SmPd₃, from the density at the nucleus by a straight line that is fitted to the measured shifts of 17 sites. Thirteen of those sites are in closely related silicides, and none is in an oxide. In our tests on three metals, Vzz was 0.4 to 1.6 times the measured one.", "Spin–orbit coupling is left out, which can move the gradients at and beside Gd. In our tests it moved some heavy elements' by next to nothing, and Bi's in Bi₂Se₃ by over half.", "The gradients are those of the magnetic state, whose order, uneven filling of the orbitals or slight distortion can give a site a gradient or an asymmetry that the structure's symmetry forbids.", "The remaining notes are on the crystal's structure and ground state.", "In our tests on oxides, the gap in r²SCAN with a U missed measured ones by 0.5 eV on average, and was about as often too wide as too narrow.", "r²SCAN+U can choose the wrong magnetic order, or give one to a crystal that really has none."], "caution": "The crystal's structure or ground state is in some doubt; see the notes after the results.", "values": {"sites": {"Gd": {"isomer_shift_mm_per_s": 0.51, "quadrupole_coupling_mm_per_s": 9.65, "Vzz_1e21_V_per_m2": 21.9, "asymmetry": 0.79, "Vzz_axis": "at 71° to its shortest bond (to O)"}}}, "structure": {"cell": {"a": 3.555, "b": 12.005, "c": 9.363}, "sites": [["K", "4c", 0, 0.2686, 0.25], ["Gd", "4a", 0, 0, 0], ["Co", "4c", 0, 0.5407, 0.25], ["O", "4c", 0, 0.9548, 0.25], ["O", "8f", 0, 0.3888, 0.5669]], "relaxed_in": "r²SCAN+U (U = 2.3 eV on Co)", "starting_structure": "a calculated one from the Open Quantum Materials Database"}, "ground_state": {"method": "r²SCAN+U", "program": "dft", "energy_above_hull_meV_per_atom": 111, "magnetic_order": "ferrimagnetic", "kind_of_order_is_decided_in_this_method": false}, "notes_on_the_results": {"notes": ["No hyperfine field is given, since in our tests at Eu and Gd its contact part was 3 to 8 times the whole measured field.", "The remaining notes are on the crystal's structure and ground state.", "The magnetic order is undecided, since the lowest states are too close to rank with confidence.", "The electrons with a U may settle in several states, and this is the lowest that a search found in this cell."]}, "run_times": {"this_property": ["r²SCAN single point, 2 runs (12 atoms, spin-polarised): 58 s (81 k-points) and 1.9 min (180 k-points) on 4 vCPUs (Intel Xeon).", "r²SCAN single point with electric field gradients (12 atoms, 180 k-points, spin-polarised): 1.7 min on 4 vCPUs (Intel Xeon).", "Together these used 18 vCPU-minutes."]}}